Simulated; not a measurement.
{"formula": "SrY3Ir8", "space_group": "R3m", "property": "Mössbauer parameters", "of": {"nucleus": "193Ir"}, "method": {"name": "r²SCAN", "program": "dft", "known_error": "These runs use's own PAW data, which differ from the ground state's."}, "notes": ["Spin–orbit coupling is left out, which can move the gradients at and beside Ir. In our tests it moved some heavy elements' by next to nothing, and Bi's in Bi₂Se₃ by over half."], "values": {"sites": {"Ir1": {"isomer_shift_mm_per_s": 1.09, "quadrupole_splitting_mm_per_s": -3.52, "Vzz_1e21_V_per_m2": -22.8, "asymmetry": 0, "Vzz_axis": "along c"}, "Ir2": {"isomer_shift_mm_per_s": 1.11, "quadrupole_splitting_mm_per_s": -3.35, "Vzz_1e21_V_per_m2": -21.7, "asymmetry": 0, "Vzz_axis": "along c"}, "Ir3": {"isomer_shift_mm_per_s": 1.14, "quadrupole_splitting_mm_per_s": -3.41, "Vzz_1e21_V_per_m2": -22.1, "asymmetry": 0.04, "Vzz_axis": "at 36° to its shortest bond (to Ir)"}, "Ir4": {"isomer_shift_mm_per_s": 1.05, "quadrupole_splitting_mm_per_s": -3.35, "Vzz_1e21_V_per_m2": -21.7, "asymmetry": 0.04, "Vzz_axis": "at 34° to its shortest bond (to Ir)"}}, "mean_isomer_shift_mm_per_s": 1.1}, "structure": {"cell": {"a": 5.357, "c": 26.255}, "sites": [["Sr", "3a", 0, 0, 0], ["Y", "3a", 0, 0, 0.1244], ["Y", "3a", 0, 0, 0.5007], ["Y", "3a", 0, 0, 0.6264], ["Ir", "3a", 0, 0, 0.3129], ["Ir", "3a", 0, 0, 0.813], ["Ir", "9b", 0.1657, 0.8343, 0.3979], ["Ir", "9b", 0.1679, 0.8321, 0.8947]], "relaxed_in": "r²SCAN", "starting_structure": "a guess, made by putting other elements into a known structure and scaling its cell"}, "ground_state": {"method": "r²SCAN", "program": "dft", "energy_above_hull_meV_per_atom": 17, "magnetic_order": "none"}, "notes_on_the_results": {"notes": ["The parameters are for atoms at rest. Velocities are for the γ ray of 73 keV. The splitting has the sign of eQVzz, for the ground level's tabulated quadrupole moment Q of +751 mb (Stone, IAEA, INDC(NDS)-0833, 2021). A site's number counts its element's sites in the structure's order.", "By Löwdin's projections in the DFT code, Ir1's d orbitals hold 8.02 electrons, and dxy + dx²−y² − (dxz + dyz)/2 − dz² is +0.29, with z along the axis of Vzz; Ir3's d orbitals hold 8.00 electrons, and dxy + dx²−y² − (dxz + dyz)/2 − dz² is +0.29, with z along the axis of Vzz; Ir4's d orbitals hold 7.99 electrons, and dxy + dx²−y² − (dxz + dyz)/2 − dz² is +0.27, with z along the axis of Vzz. These counts move charge from anions to cations, so they compare only between sites with like neighbours, and to about 0.03 electron. A positive imbalance makes Vzz more positive, but uneven p orbitals, which aren't counted, often outweigh it.", "The isomer shift is against Ir metal, from the density at the nucleus by a straight line that is fitted to the measured shifts of 7 sites. So few sites make the known error itself unsure, and five of them are complex ions, which we calculated in salts of our own choice."]}, "run_times": {"this_property": ["r²SCAN single point with electric field gradients (12 atoms, 864 k-points): 2.8 min on 4 vCPUs (Intel Xeon).", "r²SCAN single point with electric field gradients on a coarser k-mesh as a check (12 atoms, 500 k-points): 78 s on 4 vCPUs (Intel Xeon).", "r²SCAN single point (12 atoms, 500 k-points): 61 s on 4 vCPUs (AMD EPYC).", "Together these used 21 vCPU-minutes."]}}